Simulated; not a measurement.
{"material": "amorphous Zn₅₄Mg₂₇Al₁₉ oxide", "nominal_atomic_percent": {"Al": 9.07, "Mg": 12.89, "O": 52.27, "Zn": 25.78}, "how_its_cells_were_made": "The learned potential PET-MAD-S 1.6 cooled 6 melts of about 100 atoms (starting temperature 3100 to 3800 K) at 68 to 83 K/ps, with its pressure corrected to DFT's, to 45% of their starting temperature, and then to 300 K in a few ps. VASP, in r²SCAN+rVV10 without spin, then relaxed each glass's atoms and volume at 0 K. Springs kept the hot anions from pairing. So fast a quench leaves more disorder than a real glass has, and the composition may really crystallise or unmix.", "cell": "Number 3 of 6. One cell's values scatter about the glass's.", "atoms_in_the_cell": {"Al": 10, "Mg": 13, "O": 54, "Zn": 26}, "structure": {"method": "A learned potential's quench, last relaxed in r²SCAN+rVV10 by our DFT code.", "cubic_cell_side_angstrom": 10.754, "positions_angstrom": {"Al": [[3.79, 4.72, 0.73], [5.0, 8.47, 3.88], [0.29, 5.67, 9.69], [10.18, 2.03, 2.58], [9.89, 7.76, 5.78], [9.27, 0.07, 8.56], [10.35, 7.5, 2.77], [6.22, 0.1, 8.13], [4.98, 1.98, 10.41], [7.47, 1.37, 1.64]], "Mg": [[8.44, 1.0, 5.46], [3.63, 3.34, 5.4], [2.66, 8.76, 6.57], [8.36, 7.36, 8.38], [6.95, 8.95, 6.09], [4.69, 8.4, 8.9], [9.5, 4.5, 4.47], [6.72, 4.1, 2.47], [7.97, 3.1, 10.33], [9.46, 4.45, 1.4], [2.39, 7.83, 0.05], [7.64, 6.94, 3.63], [7.12, 9.43, 0.1]], "O": [[0.72, 1.36, 1.64], [3.95, 1.37, 0.99], [4.08, 7.21, 3.03], [9.29, 8.08, 4.13], [2.64, 8.29, 8.74], [6.13, 7.58, 4.94], [10.39, 9.69, 9.29], [9.22, 1.81, 9.17], [7.82, 10.45, 1.59], [4.75, 4.31, 2.2], [6.71, 7.52, 2.06], [7.33, 10.31, 4.75], [9.51, 1.02, 3.82], [2.2, 4.11, 1.15], [10.27, 9.02, 1.89], [10.17, 4.27, 10.3], [6.59, 1.83, 0.21], [7.53, 4.64, 0.76], [3.6, 2.85, 7.26], [6.52, 2.12, 2.94], [1.14, 6.84, 3.33], [8.62, 8.34, 6.79], [0.64, 8.47, 6.37], [7.55, 5.8, 7.35], [5.13, 9.93, 2.9], [3.76, 6.39, 0.24], [2.48, 9.19, 1.47], [4.35, 3.63, 10.18], [10.52, 3.74, 3.02], [4.12, 1.69, 4.39], [5.58, 9.39, 7.46], [2.97, 6.77, 6.31], [10.14, 6.46, 8.39], [6.8, 3.45, 8.69], [4.94, 6.53, 8.22], [6.82, 1.33, 6.92], [8.82, 3.56, 6.12], [9.68, 0.42, 6.85], [3.69, 9.05, 4.93], [7.68, 5.0, 3.94], [5.12, 4.69, 5.42], [2.28, 10.75, 6.67], [1.72, 5.09, 8.85], [2.49, 4.56, 4.38], [1.34, 10.16, 4.07], [1.89, 1.98, 9.51], [5.17, 9.03, 10.68], [9.36, 6.26, 2.09], [4.84, 1.01, 8.92], [10.31, 5.99, 5.54], [8.88, 2.44, 1.43], [7.62, 10.39, 9.07], [8.17, 7.85, 10.24], [0.62, 7.1, 10.65]], "Zn": [[1.43, 4.77, 2.77], [2.15, 2.18, 0.75], [5.05, 7.42, 1.21], [0.97, 10.3, 2.13], [4.51, 2.35, 2.61], [5.86, 0.56, 4.05], [2.86, 3.62, 8.88], [9.97, 8.53, 0.05], [2.95, 6.36, 8.22], [2.39, 8.4, 3.38], [1.54, 6.1, 5.24], [4.17, 5.45, 3.76], [9.44, 5.17, 7.15], [7.8, 6.52, 0.8], [5.45, 2.61, 7.54], [4.17, 10.13, 1.25], [3.02, 0.16, 4.77], [0.43, 10.49, 5.84], [2.89, 1.04, 8.06], [0.11, 2.55, 9.72], [8.27, 2.57, 7.65], [4.93, 6.56, 6.19], [8.72, 9.95, 3.23], [6.16, 5.2, 8.62], [0.6, 8.33, 8.36], [7.03, 4.74, 5.74]]}}, "density": {"method": "The volume that VASP's r²SCAN+rVV10 gave after the learned potential's quench.", "known_error": "It was 4% from the measured density (root mean square) in 45 oxide glasses and dense films.", "g_per_cm3": 4.21}, "thermal_conductivity": {"method": "Calculated by the harmonic theory of Allen and Feldman, in r²SCAN+rVV10 without spin, by our plane-wave PAW DFT code. That relaxed the cell's atoms again at its volume, to 0.003 eV/Å, and found its force constants by perturbation theory, at 500 eV and Γ. They were interpolated to 4×4×4 wavevectors, with the long-ranged forces of the Born charges. A mode's diffusivity sums its couplings to the others by the heat flux, and we gave that sum's delta function a Gaussian's standard deviation of 1.1 meV, which is four spacings of the lower half of the modes. The modes have Bose–Einstein statistics, and the structure is frozen at every temperature. Anharmonicity, the long free paths of sound waves, any electrons' heat and a film's interfaces are left out.", "known_error": "It usually reads low, and it failed its check on films. For about 55 bulk oxide glasses at room temperature, it gave a median 0.8 of the measured value, and 0.65 to 1.1 for eight in ten. About a quarter of those were measured as diffusivities, which we multiplied by our own heat capacities. For 19 oxide and nitride films the median was 0.8 too, but that range was 0.5 to 1.6, and it predicted the changes between one laboratory's films no better than assuming none. In–Zn and In–Ga–Zn oxides read 0.45 to 0.75, and no oxide of Hf or Zr could be checked. Other temperatures are nearly unchecked, and the cold values can be much lower still, as Si₃N₄'s was at 100 K.", "at_300_k_w_per_m_k": 0.864, "along_x_y_and_z_at_300_k_w_per_m_k": [0.896, 0.862, 0.835], "by_temperature_w_per_m_k": {"100 K": 0.451, "150 K": 0.617, "200 K": 0.731, "250 K": 0.81, "300 K": 0.864, "400 K": 0.93, "500 K": 0.967, "600 K": 0.988}}, "dielectric_response": {"method": "Perturbation theory in r²SCAN+rVV10 by our DFT code, on a shifted 2×2×2 mesh, with the ions' part from the harmonic modes at Γ. One soft mode can dominate that part in a cell.", "known_error": "These weren't themselves checked against measurements. In 356 oxide cells both constants were a median 2% above those of a method in VASP, whose static constant erred by about 25% against measured oxides. That one was 1.6 to 1.8 times too high for five of nine films with much La or Zr, and only 0.4 to 0.6 of the four highest measured constants, those of Nb₂O₅, SrTa₂O₆, LaLuO₃ and a bismuth borate.", "electronic_dielectric_constant": 3.37, "static_dielectric_constant": 11.6, "mean_born_charges_e": {"Al": 2.59, "Mg": 1.98, "O": -1.91, "Zn": 1.98}}, "run_times": ["r²SCAN+rVV10 relaxation, perturbation theory with a field and Allen–Feldman sums in our DFT code (103 atoms): 626 s on 16 vCPUs (AMD EPYC)."]}